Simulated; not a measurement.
{"formula": "MnFeS2", "space_group": "P-4m2", "property": "one free layer's structure and bands, and the energy to peel it off the crystal", "method": {"name": "r²SCAN+rVV10, with HSE06 for the gap that is marked so", "program": "dft", "known_error": "Layers with moments or a Hubbard U are all but untested against measurement, and in our tests of r²SCAN+rVV10 on others its exfoliation energies lay within the wide scatter of measurements for three crystals and 35% under the one measurement for a fourth, the gaps of 11 monolayers were on average a fifth narrower than tunnelling spectra give on a substrate (which itself narrows them), and the ionisation energies of three dichalcogenides were within 0.15 eV of the usual values on a substrate, so that with the narrow gaps their affinities came out 0.4 to 0.6 eV too large, while wide-gap BN's ionisation energy was 1.5 eV too small. Those tests were all without HSE06."}, "notes": ["Energies are for each Å² that the layer has in the crystal.", "The layer's values leave out spin–orbit coupling.", "The free layer keeps the order of spins that it has within the crystal, and no other was tried.", "The shortest contact between the crystal's layers is S–S.", "The layer was relaxed with about 14 Å of vacuum between its images, keeping its symmetry, and wasn't tested for distortions or unstable vibrations. Its cell is converged to about 0.3% by its stress, with any steps made between relaxations in fixed cells.", "The space group and the ground state are the bulk crystal's, as are the sizes of the errors in the later notes, though their warnings about the method hold for the layer too.", "The remaining notes are on the crystal's structure and ground state.", "r²SCAN's large moments can open a gap in a chalcogenide or pnictide of Fe, Co or Ni that is really a metal, as FeSe is, though a real gap may also be over twice as wide.", "r²SCAN+rVV10 can choose the wrong magnetic order, or give one to a crystal that really has none."], "caution": "Some of these results are doubtful; see the notes after them.", "values": {"exfoliation_energy_meV_per_Å2": 20.8, "exfoliation_energy_meV_per_atom": 83, "layer_band_gap_eV": 0.4, "layer_gap_is_direct": true, "layer_valence_top_at": "M", "layer_conduction_bottom_at": "M", "layer_band_gap_hse06_eV": 2.69, "layer_ionisation_energy_eV": 5.06, "layer_electron_affinity_eV": 4.66, "layer_magnetic_order": "ferrimagnetic", "layer_net_moment_μB_per_formula_unit": 1.0, "layer_thickness_between_outermost_nuclei_Å": 2.55, "layer_strain_when_freed_percent": -1.7, "layer_spacing_in_the_crystal_Å": 4.77, "shortest_contact_between_layers_Å": 3.64}, "structure": {"free_layer": {"layer_group_in_its_standard_setting": "p-4m2", "cell": {"a": 3.921, "b": 3.921, "gamma": 90.0}, "columns": ["element", "x", "y", "height_Å", "moment_within_its_sphere_μB"], "atoms": [["Mn", 0.0, 0.0, 0.0, 3.75], ["Fe", 0.5, 0.5, 0.0, -2.92], ["S", 0.5, 0.0, -1.276, -0.02], ["S", 0.0, 0.5, 1.276, -0.02]], "relaxed_in": "r²SCAN+rVV10"}, "bulk_crystal": {"cell": {"a": 3.99, "c": 4.768}, "sites": [["Mn", "1a", 0, 0, 0], ["Fe", "1b", 0.5, 0.5, 0], ["S", "2g", 0, 0.5, 0.2588]], "relaxed_in": "r²SCAN+rVV10", "starting_structure": "a calculated one from the Alexandria database"}}, "ground_state": {"method": "r²SCAN+rVV10", "program": "dft", "energy_above_hull_meV_per_atom": 111, "magnetic_order": "ferrimagnetic"}, "notes_on_the_results": {"notes": ["Where the edges lie is less sure than the gap, since other valleys may come close.", "In HSE06, by the DFT code, at the same positions and without spin–orbit coupling, the layer's gap is 2.69 eV. The crystal's gap in HSE06 is 2.35 eV.", "The remaining notes are on the crystal's structure and ground state.", "The crystal's relaxation moved far from the starting structure.", "Another structure of this formula, one from Alexandria in space group P4/mmm, lies 26 meV per atom below the crystal."]}, "run_times": {"this_property": ["r²SCAN+rVV10 single point, 4 runs (4 atoms, spin-polarised): from 13 s (64 k-points, cell with vacuum) to 21 s (8×8×8 k-mesh) on 4 vCPUs (AMD EPYC), summing to 63 s.", "r²SCAN+rVV10 relaxation in a fixed cell, 3 runs (4 atoms, 64 k-points, spin-polarised, cell with vacuum, 4 steps): 15 to 16 s each on 4 vCPUs (AMD EPYC), summing to 46 s.", "r²SCAN+rVV10 single point with band energies (4 atoms, 64 k-points, bands at 75 k-points, spin-polarised, cell with vacuum): 14 s on 16 vCPUs (AMD EPYC).", "r²SCAN+rVV10 single point with band energies (4 atoms, 64 k-points, bands at 12 k-points, spin-polarised, cell with vacuum): 22 s on 4 vCPUs (AMD EPYC).", "HSE06 single point with band energies, 2 runs (4 atoms, spin-polarised): 21 s (108 k-points, bands at 3 k-points) and 22 s (36 k-points, bands at 1 k-point) on 16 vCPUs (AMD EPYC).", "Together these used 24 vCPU-minutes."]}}